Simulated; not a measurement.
{"formula": "CsRbPuO3", "space_group": "C2/c", "property": "effective masses", "method": {"name": "r²SCAN without spin–orbit coupling or phonons, as the bare bands' conductivity masses, averaged over each edge's carriers at 300 K", "program": "The DFT code and BoltzTraP2 26.3.1"}, "notes": ["A carrier's mass is the harmonic mean over directions.", "The distance to the next band is the least at one k-point, among the states within 0.1 eV of the edge.", "A density-of-states mass is that of one band with both spins which would hold as many carriers.", "The moments are held in their order, which a real crystal may have lost at 300 K. Another order, even of nearly the same energy, can halve or double a heavy mass.", "Values are capped at 50 mₑ. A heavier mass is only rough, and the interpolation's noise can make it far too light.", "In reality an actinide's 5f bands are much changed by spin–orbit coupling and by correlation, which are left out, so the figures for any edge that is made of them are only a rough guide.", "Coordinates of k are in the reciprocal axes of the conventional cell.", "The remaining notes are on the crystal's structure and ground state.", "A partly filled 5f shell has several states in r²SCAN, and a calculation can end in one that is up to 0.1 eV per atom above the lowest, with another gap and another ranking of the magnetic orders.", "r²SCAN puts the filled 5f levels of plutonium too high and the empty ones too low, so the real gap may be much wider than r²SCAN's, as it was by 1.5 to 2 eV in our tests of three dioxides.", "r²SCAN can choose the wrong magnetic order, or give one to a crystal that really has none."], "caution": "Some of these results are doubtful; see the notes after them.", "values": {"electron_mass_mₑ": 10, "electron_masses_by_direction_mₑ": {"at 10° from c": 4.6, "at 10° from the normal to the bc plane": 13, "along b": "over 50"}, "electron_density_of_states_mass_mₑ": 8.2, "effective_density_of_conduction_states_at_300_K_per_cm3": 5.9e+20, "conduction_bottom_at": "zone-boundary point k = (0.5, 0.5, 0)", "distance_to_the_next_conduction_band_of_its_spin_eV": 0.14, "distance_to_the_conduction_bottom_of_the_other_spin_eV": 0.46, "hole_mass_mₑ": 20, "hole_masses_by_direction_mₑ": {"at 2° from c": 8.6, "along b": "over 50", "at 2° from the normal to the bc plane": "over 50"}, "hole_density_of_states_mass_mₑ": 12, "effective_density_of_valence_states_at_300_K_per_cm3": 1e+21, "valence_top_at": "zone-boundary point k = (0, 1, 0)", "distance_to_the_next_valence_band_of_its_spin_eV": 0.0, "distance_to_the_valence_top_of_the_other_spin_eV": 1.41}, "structure": {"cell": {"a": 6.954, "b": 13.922, "c": 6.126, "beta": 101.19}, "sites": [["Cs", "4e", 0, 0.0905, 0.25], ["Rb", "4e", 0, 0.7261, 0.25], ["Pu", "4e", 0, 0.4421, 0.25], ["O", "4e", 0, 0.2943, 0.25], ["O", "8f", 0.1788, 0.461, 0.9859]], "relaxed_in": "r²SCAN", "starting_structure": "a calculated one from the Alexandria database"}, "ground_state": {"method": "r²SCAN", "program": "dft", "energy_above_hull_meV_per_atom": 67, "magnetic_order": "ferromagnetic", "kind_of_order_is_decided_in_this_method": false}, "notes_on_the_results": {"notes": ["Electrons, whose edge lies at the zone-boundary point k = (0.5, 0.5, 0): 4.58 mₑ at 10° from c, 12.8 at 10° from the normal to the bc plane and 400 along b, with a harmonic mean of 10.0. Their density-of-states mass, that of one band with both spins which would hold as many carriers as all their valleys do, is 8.17 mₑ. At the edge's own wavevector, the next band of its spin lies 0.29 eV higher. Among the states within 0.1 eV of the edge, that vertical distance falls to about 0.14 eV. The other spin's edge lies about 0.46 eV higher.", "Holes, whose edge lies at the zone-boundary point k = (0, 1, 0): 8.61 mₑ at 2° from c, 59 along b and 76 at 2° from the normal to the bc plane, with a harmonic mean of 20.5. Their density-of-states mass, that of one band with both spins which would hold as many carriers as all their valleys do, is 11.6 mₑ. At the edge's own wavevector, the next band of its spin lies 0.07 eV lower. Among the states within 0.1 eV of the edge, that vertical distance falls to zero. The other spin's edge lies about 1.41 eV lower.", "HSE06 puts the conduction bottom at Γ, so the electrons' masses may differ from these.", "The gap of these bands, 1.08 eV, is well under HSE06's, 2.91, so their edges may be other states than the real ones, or have other shapes.", "The remaining notes are on the crystal's structure and ground state.", "The ground state's moments on plutonium are the spins alone, without the orbital moments that spin–orbit coupling brings. The real moments on plutonium, and their order, may be quite different, or they may vanish.", "The magnetic order is undecided, since the lowest states are too close to rank with confidence."], "on_the_method": {"known_error": "We have no test on magnets or on bands as narrow as its electrons' and holes', whose masses depend strongly on the functional, and whose real carriers often hop as small polarons."}}, "run_times": {"this_property": ["r²SCAN single point with band energies, 6 runs (12 atoms, 160 k-points, spin-polarised): from 49 s (bands at 2 k-points) to 2.2 min (bands at 320 k-points) on 16 vCPUs (Intel Xeon), summing to 8.6 min.", "BoltzTraP2, band interpolation and Boltzmann transport (12 atoms, 10 bands, 582 irreducible k-points): 6 s on 4 vCPUs (Intel Xeon).", "Together these used 2.3 vCPU-hours."]}}